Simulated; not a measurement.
{"formula": "LiCm2HO3", "space_group": "Immm", "property": "orbital make-up of the electronic states", "method": {"name": "r²SCAN, with Löwdin's projections of the states", "program": "our DFT code", "known_error": "In our tests on 61 crystals, our DFT code and VASP agreed within 0.05 eV on a centre and 1 point on a share nine times in ten, but another choice of orbitals often changes a share by 10 to 60% of itself, and typically moves a centre by 0.1 eV, or by 0.3 for an early metal's d and 0.7 for a metal's p."}, "notes": ["Our DFT code projects the states on free atoms' orbitals, made orthogonal by Löwdin's method, and our own script averages over energy, so counts and shares are approximate.", "A shell's centre is the mean energy of the middle 80% of its filled states, over all its element's atoms, and its marks are the means around their 10% and 90% points. Its count includes its share of the bonds, so a formally empty shell has one too.", "What a shell has below the lowest energy that is counted, as in the 2s bands of N, O and F, is left out, so its count can be short.", "Energies are from the valence-band top, and states are counted down to −12 eV. A shell may have gaps between its marks, so its centre is a mean and needn't be a level. Weight in a distant band can pull a mark far out, and the centre too.", "In reality the 5f states of Cm are much changed by spin–orbit coupling and by correlation, which are left out, so their figures are only a rough guide.", "The shares of the highest filled and the lowest empty state are means over any states that are degenerate with them. Those within 0.3 eV can differ, since a flatter band nearby can outweigh that state.", "The rest of the states lies in shells that aren't named, such as most elements' outer s, or in no orbital, as between the atoms. Most metals' empty p shells aren't projected on, so their neighbours' counts and shares take in part of that weight.", "The d shell of Cm is wide enough to take in part of the neighbours' states, so its weight in the filled states can be too high.", "The remaining notes are on the crystal's structure and ground state.", "Nearly all the compounds of Cm from which the hull is built are copies of like elements' compounds, so a missing competing phase is likelier than usual.", "The gap in r²SCAN is typically 20 to 30% too narrow, by our tests.", "With spin–orbit coupling a gap in r²SCAN is usually too narrow, so it needn't be nearer the real one than the gap without.", "r²SCAN can choose the wrong magnetic order, or give one to a crystal that really has none."], "values": {"filled_shells": {"Cm 6d": {"electrons_per_atom": 1.3, "centre_eV": -3.23, "lower_mark_eV": -4.6, "upper_mark_eV": -1.2}, "Cm 5f": {"electrons_per_atom": 7.1, "centre_eV": -1.41, "lower_mark_eV": -2.7, "upper_mark_eV": -0.7}, "O 2p": {"electrons_per_atom": 4.9, "centre_eV": -2.77, "lower_mark_eV": -4.2, "upper_mark_eV": -0.9}, "H 1s": {"electrons_per_atom": 1.2, "centre_eV": -2.69, "lower_mark_eV": -4.9, "upper_mark_eV": -0.3}}, "shares_within_0.3_eV_of_the_valence_band_top_percent": {"O 2p": 39, "Cm 5f": 33, "H 1s": 21, "Cm 6d": 5, "the rest": 2}, "shares_within_0.3_eV_of_the_conduction_band_bottom_percent": {"Cm 6d": 57, "Cm 5f": 24, "O 2p": 6, "H 1s": 3, "the rest": 10}, "shares_of_the_highest_filled_state_percent": {"O 2p": 46, "H 1s": 31, "Cm 5f": 15, "Cm 6d": 6, "the rest": 2}, "shares_of_the_lowest_empty_state_percent": {"Cm 6d": 62, "Cm 5f": 16, "O 2p": 4, "H 1s": 3, "the rest": 15}}, "structure": {"cell": {"a": 3.463, "b": 3.664, "c": 12.486}, "sites": [["Li", "2a", 0, 0, 0], ["Cm", "4i", 0, 0, 0.3641], ["O", "2d", 0.5, 0, 0.5], ["O", "4i", 0, 0, 0.1764], ["H", "2b", 0, 0.5, 0.5]], "relaxed_in": "r²SCAN", "starting_structure": "a calculated one, made by putting other elements into a structure from the Materials Project or the Crystallography Open Database, with its cell estimated from like compounds, by learned potentials and a fit to DFT's volumes"}, "ground_state": {"method": "r²SCAN", "program": "our DFT code", "energy_above_hull_meV_per_atom": 9, "magnetic_order": "antiferromagnetic"}, "run_times": {"this_property": ["Our DFT code, r²SCAN single point with density of states (7 atoms, 8×8×8 k-mesh, 17×17×17 k-mesh for the density of states, spin-polarised): 43 s on 16 vCPUs (AMD EPYC)."]}}